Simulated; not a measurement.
{"formula": "SrLa2TiN4", "space_group": "Cmcm", "property": "electric field gradients and quadrupole couplings", "method": {"name": "r²SCAN", "program": "dft", "known_error": "In our tests on 74 crystals, 83 quadrupole couplings of various elements lay typically 10% from the measured ones, and within 25% four times in five, though small ones can be far off."}, "notes": ["The gradients are for atoms at rest. Vzz is the tensor's principal value of largest size. A coupling is the size of eQVzz/h, for the isotope's tabulated quadrupole moment Q (Stone, IAEA, INDC(NDS)-0833, 2021). A site's number counts its element's sites in the structure's order.", "The remaining notes are on the crystal's structure and ground state.", "The gap in r²SCAN is typically 20 to 30% too narrow, by our tests."], "structure": {"cell": {"a": 3.636, "b": 12.44, "c": 12.525}, "sites": [["Sr", "4c", 0, 0.1075, 0.25], ["La", "8f", 0, 0.3706, 0.0387], ["Ti", "4c", 0, 0.8288, 0.25], ["N", "4a", 0, 0, 0], ["N", "4c", 0, 0.4049, 0.25], ["N", "8f", 0, 0.2612, 0.6305]], "relaxed_in": "r²SCAN", "starting_structure": "a calculated one from the Alexandria database"}, "values": {"sites": {"Sr": {"Vzz_1e21_V_per_m2": -2.16, "asymmetry": 0.49, "isotope": "87Sr", "quadrupole_coupling_size_MHz": 15.9, "highest_NQR_line_MHz": 2.6}, "La": {"Vzz_1e21_V_per_m2": 3.35, "asymmetry": 0.07, "isotope": "139La", "quadrupole_coupling_size_MHz": 16.7, "highest_NQR_line_MHz": 3.58}, "Ti": {"Vzz_1e21_V_per_m2": 3.16, "asymmetry": 0.15, "isotope": "49Ti", "quadrupole_coupling_size_MHz": 18.9, "highest_NQR_line_MHz": 4.04}, "N1": {"Vzz_1e21_V_per_m2": 5.61, "asymmetry": 0.04, "Vzz_axis": "at 87° to its shortest bond (to La)", "isotope": "14N", "quadrupole_coupling_size_MHz": 2.77, "highest_NQR_line_MHz": 2.1}, "N2": {"Vzz_1e21_V_per_m2": 1.68, "asymmetry": 0.19, "Vzz_axis": "along b", "isotope": "14N", "quadrupole_coupling_size_MHz": 0.828, "highest_NQR_line_MHz": 0.66}, "N3": {"Vzz_1e21_V_per_m2": -2.55, "asymmetry": 0.11, "Vzz_axis": "towards a neighbouring Ti", "isotope": "14N", "quadrupole_coupling_size_MHz": 1.26, "highest_NQR_line_MHz": 0.979}}}, "ground_state": {"method": "r²SCAN", "program": "dft", "energy_above_hull_meV_per_atom": 99, "magnetic_order": "none"}, "notes_on_the_results": {"notes": ["By Löwdin's projections, N1's p orbital along the axis of Vzz holds 1.29 electrons, and the two across it 1.42 each on average; N2's p orbital along the axis of Vzz holds 1.40 electrons, and the two across it 1.43 each on average; N3's p orbital along the axis of Vzz holds 1.39 electrons, and the two across it 1.39 each on average. These counts move charge from anions to cations, so they compare only between sites with like neighbours, and to about 0.03 electron. In our tests an imbalance of under 0.2 electron followed the gradient poorly."]}, "run_times": {"this_property": ["r²SCAN single point with electric field gradients (16 atoms, 180 k-points): 22 s on 4 vCPUs (AMD EPYC).", "r²SCAN single point (16 atoms, 180 k-points): 37 s on 4 vCPUs (AMD EPYC).", "Together these used 3.9 vCPU-minutes."]}}